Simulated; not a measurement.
{"formula": "Nb5Te4", "space_group": "I4/m", "property": "surface energy and work function", "of": {"face": "(1 0 0)", "termination": "Te, with Nb at 1.01 Å beneath it as cut"}, "method": {"name": "r²SCAN on a slab", "program": "dft"}, "notes": ["The cut isn't flat, but goes round some atoms.", "The cut breaks 10.4 Nb–Nb (3.56 Å) and 10.4 Nb–Te (2.79 Å) bonds per nm², for the two new faces together.", "The slab is bare and stoichiometric. A learned potential (PET-OMat) chose its cut and starting positions, from which r²SCAN relaxed it.", "The values leave out spin–orbit coupling.", "The remaining notes are on the crystal's structure and ground state.", "A real form can lie above another if it is made at high pressure or temperature. DFT can also misrank two forms, as r²SCAN puts rutile above anatase, and hcp Co above bcc."], "caution": "Some of these results are doubtful; see the notes after them.", "values": {"surface_energy_J_per_m2": null, "work_function_eV": null}, "structure": {"cell": {"a": 10.377, "c": 3.709}, "sites": [["Nb", "2a", 0, 0, 0], ["Nb", "8h", 0.3131, 0.382, 0], ["Te", "8h", 0.0624, 0.2844, 0]], "relaxed_in": "r²SCAN", "starting_structure": "a measured one from the Crystallography Open Database", "slab": {"atoms": 54, "thickness_A": 15.6, "surface_cell": {"a": 7.42, "b": 11.02, "gamma": 70.3}}}, "ground_state": {"method": "r²SCAN", "program": "dft", "energy_above_hull_meV_per_atom": 17, "magnetic_order": "none"}, "notes_on_the_results": {"notes": ["More than 3.5 Å below the face, neighbouring atoms move 0.5 Å against each other as the slab relaxes, so it may no longer be a piece of this crystal. So its figures are unreliable, and none is given as a value.", "The remaining notes are on the crystal's structure and ground state.", "The crystal lies 17 meV per atom above another structure of this formula, one from the Materials Project in space group I4/m too, with much the same sites but 8% larger in volume."], "on_the_method": {"known_error": "None applies, since it gives no value."}}, "run_times": {"this_property": ["The learned potential PET-OMat, first guess at the structure, which DFT may not use (9 atoms): 13 s on 4 vCPUs (AMD EPYC).", "The learned potential PET-OMat, screening and relaxations of candidate slabs, 3 runs (at most 112 atoms): from 58 s (1 face) to 4.0 min (14 faces) on 16 vCPUs, summing to 6.2 min.", "r²SCAN relaxation in a fixed cell, 3 runs (cell with vacuum): from 1.7 min (18 atoms, 50 k-points, 9 steps) to 33 min (54 atoms, 25 k-points, 16 steps) on 16 vCPUs (AMD EPYC), summing to 55 min.", "r²SCAN single point, 6 runs: from 19 s (9 atoms, 1,080 k-points) to 5.0 min (54 atoms, 64 k-points, cell with vacuum) on 16 vCPUs (AMD EPYC), summing to 14 min.", "Together these used 20 vCPU-hours.", "These runs were for 3 cuts of its faces together."]}}